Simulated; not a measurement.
{"formula": "Ca2InGe2", "space_group": "P4/mbm", "property": "Bader charges", "method": {"name": "r²SCAN, with Bader's analysis of the density", "program": "our DFT code", "known_error": "In our tests on over 100 crystals, our DFT code's and VASP's mean charges of an element differed by 0.01 e in the median, and by about 0.3 e at most, in perchlorates, where our DFT code's match a calculation with all the electrons."}, "notes": ["A Bader charge is not an oxidation state: in a salt it's usually smaller, and in an alloy it also counts how the atoms share the space.", "Our own script averages the atoms' charges, and gives any maximum of the density on a bond between two like atoms of a non-metal or metalloid to those atoms.", "Electrons between the atoms, as in an electride, count as an atom's unless the density has a maximum there."], "structure": {"cell": {"a": 7.283, "c": 4.528}, "sites": [["Ca", "4g", 0.1746, 0.6746, 0], ["In", "2b", 0, 0, 0.5], ["Ge", "4h", 0.3779, 0.8779, 0.5]], "relaxed_in": "r²SCAN", "starting_structure": "a calculated one from the Alexandria database"}, "values": {"mean_charges_e": {"Ca": 1.35, "In": -0.32, "Ge": -1.19}, "mean_basin_volumes_Å3": {"Ca": 14.7, "In": 31.2, "Ge": 29.8}}, "ground_state": {"method": "r²SCAN", "program": "our DFT code", "energy_above_hull_meV_per_atom": 28, "magnetic_order": "none"}, "run_times": {"this_property": ["Our DFT code, r²SCAN single point with Bader charges (10 atoms, 350 k-points): 25 s on 4 vCPUs (AMD EPYC)."]}}